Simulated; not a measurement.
{"material": "amorphous In₆₄Ga₂₃Hf₁₃ oxide", "nominal_atomic_percent": {"Ga": 8.97, "Hf": 5.07, "In": 24.95, "O": 61.01}, "how_its_cells_were_made": "The learned potential PET-MAD-S 1.6 cooled 6 melts of about 100 atoms (starting temperature 3300 to 3800 K) at 73 to 240 K/ps, with its pressure corrected to DFT's, to 45% of their starting temperature, and then to 300 K in a few ps. VASP, in r²SCAN+rVV10 without spin, then relaxed each glass's atoms and volume at 0 K. Springs kept the hot anions from pairing. So fast a quench leaves more disorder than a real glass has, and the composition may really crystallise or unmix.", "cell": "Number 5 of 6. One cell's values scatter about the glass's.", "atoms_in_the_cell": {"Ga": 9, "Hf": 5, "In": 25, "O": 61}, "structure": {"method": "A learned potential's quench, last relaxed in r²SCAN+rVV10 by our DFT code.", "cubic_cell_side_angstrom": 10.816, "positions_angstrom": {"Ga": [[5.35, 9.75, 2.53], [2.07, 2.42, 7.63], [6.83, 0.23, 10.62], [0.28, 4.12, 0.56], [4.68, 4.39, 4.21], [8.8, 2.16, 10.69], [0.56, 1.59, 2.58], [1.27, 7.1, 4.15], [0.35, 6.84, 0.81]], "Hf": [[0.89, 10.56, 5.69], [6.53, 9.9, 5.28], [3.76, 1.29, 4.73], [9.01, 1.91, 4.62], [10.12, 10.04, 0.46]], "In": [[3.66, 6.63, 2.38], [1.16, 8.85, 8.76], [1.86, 1.01, 10.39], [6.58, 7.98, 8.2], [6.85, 6.8, 4.49], [9.26, 9.38, 3.81], [8.68, 5.66, 9.69], [4.79, 2.53, 9.88], [1.61, 3.93, 4.8], [3.31, 3.04, 1.89], [6.62, 3.74, 1.89], [6.74, 1.45, 7.51], [4.52, 4.61, 7.25], [10.07, 2.86, 7.81], [7.42, 4.6, 6.88], [9.25, 10.53, 8.11], [4.33, 8.72, 10.63], [3.66, 7.9, 6.34], [9.7, 7.25, 6.6], [3.98, 10.56, 8.03], [9.49, 5.01, 3.6], [5.28, 5.66, 10.25], [1.74, 5.42, 8.47], [2.0, 9.42, 2.69], [7.68, 7.44, 1.22]], "O": [[3.58, 4.38, 9.11], [10.75, 5.28, 1.94], [7.03, 2.02, 0.42], [2.81, 9.93, 9.77], [9.52, 3.8, 10.53], [5.72, 8.11, 5.97], [3.06, 7.44, 4.38], [6.54, 8.7, 3.41], [3.73, 6.74, 0.28], [7.96, 0.24, 4.38], [10.55, 0.46, 3.94], [3.64, 1.5, 0.54], [3.65, 3.37, 5.6], [2.37, 9.46, 6.97], [7.98, 2.65, 6.19], [3.36, 1.64, 8.59], [5.09, 0.5, 6.31], [1.26, 2.71, 1.15], [8.51, 5.76, 5.51], [0.89, 2.44, 9.09], [0.37, 5.74, 4.87], [5.18, 0.06, 3.91], [0.69, 8.53, 0.05], [2.56, 10.46, 4.38], [7.37, 10.25, 7.19], [8.61, 1.69, 8.83], [1.15, 3.88, 6.94], [1.5, 7.36, 2.29], [9.41, 7.03, 0.16], [0.46, 8.78, 4.37], [9.03, 9.12, 1.83], [8.11, 3.32, 3.3], [4.99, 2.76, 3.34], [5.51, 5.7, 3.02], [10.63, 3.09, 3.97], [3.08, 6.07, 6.98], [8.51, 7.44, 8.3], [3.85, 8.81, 2.0], [10.21, 1.21, 6.42], [1.08, 0.01, 1.52], [0.56, 7.03, 7.93], [4.86, 3.94, 0.7], [5.96, 3.25, 8.1], [6.29, 7.72, 10.46], [2.16, 1.26, 6.21], [4.63, 8.58, 8.4], [9.77, 1.19, 1.1], [8.28, 6.57, 2.97], [10.52, 9.37, 6.94], [7.17, 5.25, 0.39], [8.28, 8.45, 5.35], [2.24, 2.09, 3.51], [5.73, 10.09, 0.82], [0.14, 10.64, 9.41], [8.38, 10.17, 10.14], [2.97, 4.76, 3.27], [6.14, 5.85, 8.27], [1.03, 5.5, 10.41], [9.2, 4.7, 7.95], [5.71, 0.62, 9.2], [5.77, 5.1, 5.57]]}}, "density": {"method": "The volume that VASP's r²SCAN+rVV10 gave after the learned potential's quench.", "known_error": "It was 4% from the measured density (root mean square) in 45 oxide glasses and dense films.", "g_per_cm3": 7.04}, "thermal_conductivity": {"method": "Calculated by the harmonic theory of Allen and Feldman, in r²SCAN+rVV10 without spin, by our plane-wave PAW DFT code. That relaxed the cell's atoms again at its volume, to 0.003 eV/Å, and found its force constants by perturbation theory, at 500 eV and Γ. They were interpolated to 4×4×4 wavevectors, with the long-ranged forces of the Born charges. A mode's diffusivity sums its couplings to the others by the heat flux, and we gave that sum's delta function a Gaussian's standard deviation of 1 meV, which is four spacings of the lower half of the modes. The modes have Bose–Einstein statistics, and the structure is frozen at every temperature. Anharmonicity, the long free paths of sound waves, any electrons' heat and a film's interfaces are left out.", "known_error": "It usually reads low, and it failed its check on films. For about 55 bulk oxide glasses at room temperature, it gave a median 0.8 of the measured value, and 0.65 to 1.1 for eight in ten. About a quarter of those were measured as diffusivities, which we multiplied by our own heat capacities. For 19 oxide and nitride films the median was 0.8 too, but that range was 0.5 to 1.6, and it predicted the changes between one laboratory's films no better than assuming none. In–Zn and In–Ga–Zn oxides read 0.45 to 0.75, and no oxide of Hf or Zr could be checked. Other temperatures are nearly unchecked, and the cold values can be much lower still, as Si₃N₄'s was at 100 K.", "at_300_k_w_per_m_k": 0.828, "along_x_y_and_z_at_300_k_w_per_m_k": [0.818, 0.839, 0.827], "by_temperature_w_per_m_k": {"100 K": 0.456, "150 K": 0.607, "200 K": 0.71, "250 K": 0.78, "300 K": 0.828, "400 K": 0.886, "500 K": 0.916, "600 K": 0.934}}, "dielectric_response": {"method": "Perturbation theory in r²SCAN+rVV10 by our DFT code, on a shifted 2×2×2 mesh, with the ions' part from the harmonic modes at Γ. One soft mode can dominate that part in a cell.", "known_error": "These weren't themselves checked against measurements. In 356 oxide cells both constants were a median 2% above those of a method in VASP, whose static constant erred by about 25% against measured oxides. That one was 1.6 to 1.8 times too high for five of nine films with much La or Zr, and only 0.4 to 0.6 of the four highest measured constants, those of Nb₂O₅, SrTa₂O₆, LaLuO₃ and a bismuth borate.", "electronic_dielectric_constant": 4.31, "static_dielectric_constant": 17.9, "mean_born_charges_e": {"Ga": 2.94, "Hf": 4.91, "In": 3.31, "O": -2.19}}, "notes_on_the_results": {"remarks": ["1 of the 6 melts showed Bragg peaks at first, and ended amorphous only when cooled again, faster."]}, "run_times": ["r²SCAN+rVV10 relaxation, perturbation theory with a field and Allen–Feldman sums in our DFT code (100 atoms): 644 s on 16 vCPUs (AMD EPYC)."]}